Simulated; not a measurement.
{"material": "LaAl₀.₇₅In₀.₂₅O₃/AgTaO₃ on LaAl₀.₇₅In₀.₂₅O₃(001)", "family": "junctions of perovskite oxides", "design": {"substrate": "LaAl0.75In0.25O3", "face": "001", "first": "LaAl0.75In0.25O3", "second": "AgTaO3"}, "junction": "LaAl₀.₇₅In₀.₂₅O₃/AgTaO₃ on LaAl₀.₇₅In₀.₂₅O₃(001)", "structure": "perovskite", "substrate": "LaAl₀.₇₅In₀.₂₅O₃", "face": "(001)", "method": {"program": "dft", "version": "0.2.0 for most permittivities and relaxations of superlattices", "settings": "PAW at 520 eV. Each layer is relaxed in r²SCAN as a strained bulk crystal. Its band edges are those of a dielectric-dependent hybrid, which is PBE0 with its share of exact exchange set once to the inverse of the layer's electronic permittivity in r²SCAN. r²SCAN adds the shifts from a finer k-mesh and from spin–orbit coupling. The potentials at the atoms of an r²SCAN superlattice line up the two layers, whose middles are held while the interfaces relax, and the barriers are the mean of its two interfaces'."}, "check_against_measurements": {"summary": "The barrier for holes was compared with five measured junctions (Schafranek et al., 2011; Treske et al., 2015; Baniecki et al., 2017; Kim et al., 2019; Hoffmann et al., 2026), which are too few for a verdict. Two of the five are photoemission values that their authors think 0.3 and 0.4 eV too small, and two more junctions were left out since laboratories disagree. Its mean error was 0.58 eV in a value, more than the measured values' mean size of 0.34 eV, and 0.43 eV in a change between two junctions, which beats predicting no change (0.73 eV) only through one of the five. Two barriers calculated as 1.1 eV were measured as 0.16 and 0.30 eV, and one calculated as −0.54 eV as 0.15 eV. HSE06, which hadn't been chosen beforehand, did better on the same five, with 0.37 eV in a value and 0.16 eV in a change. The barrier for electrons did worse than predicting no change, with a mean error of 1.2 eV on six junctions, whose values were derived from valence offsets and gaps, or from tunnelling fits that their authors call underestimates (Kim et al., 2017 and 2019; Cho et al., 2021). Alloys and the gaps are unchecked.", "properties": {"barrier for holes": {"bar": "missed, with too few cases, an error in a change of 0.43 eV, against a bar of 0.35 and 0.73 for predicting no change, and an error in a value of 0.58 eV, against a bar of 0.17", "least_change_taken_as_resolved": "0.75 eV"}}, "failed": {"barrier for electrons": "an error in a change of 0.83 eV, against a bar of 0.13 and 0.27 for predicting no change"}}, "warnings": "An alloy is one small ordered cell, the interfaces are undoped, and the atoms don't vibrate. Whether a layer could be grown, or would relax its strain, separate or take another structure, is untested. Each bulk layer keeps a centre of inversion, so a ferroelectric is calculated unpolarised. The superlattice's free planes can polarise. In five junctions with a titanate, barring their moves in the plane changed the r²SCAN line-up by up to 0.05 eV. Relaxed in the DFT code's r²SCAN, eleven alloys' lattice constants lay from 0.1% below to 0.8% above the interpolated ones, so an alloy's strains can be out by that much. Two B cations in equal amounts are in rock-salt order, whose gap may be far from a random alloy's. The layers share an AO plane at one interface and a BO₂ plane at the other, and the barriers are the mean of the two. Those planes leave no charge even where the cations' valences differ, so any electron gas is left out.", "definitions": "The barrier for electrons is the second layer's conduction edge less the first's, and that for holes is the first's valence edge less the second's. Of the four methods, the last is the result, and the only one that the check against measurements speaks of. The substrate only sets the lattice in the plane. Strain is positive under tension, against a lattice that in an alloy is interpolated linearly between calculated ones.", "barriers_from_the_first_layer_into_the_second_eV": {"r²SCAN": {"electrons": -2.123, "holes": -0.308}, "HSE06": {"electrons": -2.12, "holes": -0.245}, "dielectric-dependent hybrid": {"electrons": -2.285, "holes": -0.639}, "that hybrid with spin–orbit coupling": {"electrons": -2.305, "holes": -0.744}}, "calculated_alignment": "straddling (type I)", "layers": [{"material": "LaAl₀.₇₅In₀.₂₅O₃", "is_an_ordered_model_of_an_alloy": true, "strains_along_the_cell_vectors_in_the_plane_percent": [0.0, 0.0], "principal_strains_in_the_plane_percent": [0.0, 0.0], "strain_along_the_growth_percent": 0.53, "mean_bonds_A": {"In–O": 2.11, "Al–O": 1.924}, "mean_B_O_B_angles_degrees": {"in the plane": 160.4, "across the plane": 162.8}, "electronic_permittivity_r2scan": 4.39, "share_of_exact_exchange": 0.228, "orbitals_of_the_edges_r2scan": {"valence": {"O 2p": 0.929, "La 5p": 0.01, "La 5d": 0.048, "La 4f": 0.008}, "conduction": {"O 2s": 0.041, "O 2p": 0.052, "La 5d": 0.678, "La 4f": 0.228}}, "gap_eV": {"r²SCAN": 4.692, "HSE06": 5.737, "dielectric-dependent hybrid": 6.287, "that hybrid with spin–orbit coupling": 6.29}, "structure_before_relaxing_A": {"symbols": ["O", "O", "O", "O", "O", "O", "O", "O", "O", "O", "O", "O", "In", "Al", "Al", "Al", "La", "La", "La", "La"], "cell": [[5.482, 0.0, 0.0], [0.0, 5.482, 0.0], [0.0, 0.0, 7.752]], "positions": [[1.23345, 1.50755, -0.193818], [3.97445, 1.23345, 0.193818], [1.50755, 4.24855, -0.193818], [4.24855, 3.97445, 0.193818], [0.274075, 0.0, 1.938], [2.466925, 2.741, 1.938], [1.23345, 1.50755, 4.069818], [3.97445, 1.23345, 3.682182], [1.50755, 4.24855, 4.069818], [4.24855, 3.97445, 3.682182], [-0.274075, 0.0, 5.814], [3.015075, 2.741, 5.814], [0.0, 0.0, 0.0], [2.741, 2.741, 0.0], [0.0, 0.0, 3.876], [2.741, 2.741, 3.876], [2.741, 0.0, 1.938], [0.0, 2.741, 1.938], [2.741, 0.0, 5.814], [0.0, 2.741, 5.814]]}, "structure_after_relaxing_A": {"symbols": ["O", "O", "O", "O", "O", "O", "O", "O", "O", "O", "O", "O", "In", "Al", "Al", "Al", "La", "La", "La", "La"], "cell": [[5.482, 0.0, 0.0], [0.0, 5.482, 0.0], [0.006728, -0.07141, 7.793301]], "positions": [[1.178833, 1.672979, 7.587232], [3.732974, 1.163854, 0.211452], [1.755754, 4.246736, 7.58185], [4.309895, 3.737611, 0.206069], [0.295246, -0.038739, 2.084564], [2.45279, 2.77045, 1.986646], [1.424428, 1.296581, 4.079708], [4.154757, 1.386376, 3.678898], [1.33397, 4.024214, 4.114403], [4.0643, 4.114008, 3.713593], [5.193482, -0.032671, 5.708737], [3.035938, 2.64014, 5.806655], [0.0, -0.0, -0.0], [2.741, 2.741, -0.0], [0.003364, -0.035705, 3.896651], [2.744364, 2.705295, 3.896651], [2.74565, -0.079608, 2.01709], [0.009006, 2.685808, 2.018994], [2.743078, 0.008198, 5.776211], [-0.002278, 2.724782, 5.774307]]}}, {"material": "AgTaO₃", "is_an_ordered_model_of_an_alloy": false, "strains_along_the_cell_vectors_in_the_plane_percent": [-1.3, -1.3], "principal_strains_in_the_plane_percent": [-1.3, -1.3], "strain_along_the_growth_percent": 0.95, "mean_bonds_A": {"Ta–O": 1.983}, "mean_B_O_B_angles_degrees": {"in the plane": 157.7, "across the plane": 166.0}, "electronic_permittivity_r2scan": 5.95, "share_of_exact_exchange": 0.168, "orbitals_of_the_edges_r2scan": {"valence": {"O 2p": 0.425, "Ag 4d": 0.568}, "conduction": {"Ta 5d": 1.0}}, "gap_eV": {"r²SCAN": 2.261, "HSE06": 3.371, "dielectric-dependent hybrid": 3.364, "that hybrid with spin–orbit coupling": 3.24}, "structure_before_relaxing_A": {"symbols": ["O", "O", "O", "O", "O", "O", "O", "O", "O", "O", "O", "O", "Ta", "Ta", "Ta", "Ta", "Ag", "Ag", "Ag", "Ag"], "cell": [[5.482, 0.0, 0.0], [0.0, 5.482, 0.0], [0.0, 0.0, 7.915731]], "positions": [[1.23345, 1.50755, -0.197907], [3.97445, 1.23345, 0.197907], [1.50755, 4.24855, -0.197907], [4.24855, 3.97445, 0.197907], [0.274081, 0.0, 1.978933], [2.466919, 2.741, 1.978933], [1.50755, 1.23345, 4.155772], [4.24855, 1.50755, 3.759958], [1.23345, 3.97445, 4.155772], [3.97445, 4.24855, 3.759958], [-0.274081, 0.0, 5.936798], [3.015081, 2.741, 5.936798], [0.0, 0.0, 0.0], [2.741, 2.741, 0.0], [0.0, 0.0, 3.957865], [2.741, 2.741, 3.957865], [2.741, 0.0, 1.978933], [0.0, 2.741, 1.978933], [2.741, 0.0, 5.936798], [0.0, 2.741, 5.936798]]}, "structure_after_relaxing_A": {"symbols": ["O", "O", "O", "O", "O", "O", "O", "O", "O", "O", "O", "O", "Ta", "Ta", "Ta", "Ta", "Ag", "Ag", "Ag", "Ag"], "cell": [[5.482, 0.0, 0.0], [0.0, 5.482, 0.0], [0.0, 0.134889, 7.928606]], "positions": [[1.130419, 1.744589, 7.752707], [3.871419, 1.131299, 0.175899], [1.610581, 4.485589, 7.752707], [4.351581, 3.872299, 0.175899], [0.24404, 0.033722, 1.982152], [2.49696, 2.774722, 1.982152], [1.610581, 1.198743, 4.140202], [4.351581, 1.677145, 3.788404], [1.130419, 3.939743, 4.140202], [3.871419, 4.418145, 3.788404], [5.23796, 0.101166, 5.946455], [2.98504, 2.842166, 5.946455], [0.0, 0.0, 0.0], [2.741, 2.741, 0.0], [0.0, 0.067444, 3.964303], [2.741, 2.808444, 3.964303], [2.723772, 0.033722, 1.982152], [0.017228, 2.774722, 1.982152], [2.758228, 0.101166, 5.946455], [-0.017228, 2.842166, 5.946455]]}}], "superlattice": {"thicknesses_A": {"AgTaO₃": 21.8, "LaAl₀.₇₅In₀.₂₅O₃": 25.3}, "atoms_held": [1, 3, 6, 8, 11, 14, 17, 20, 23, 26, 29, 31, 34, 36, 39, 42, 45, 48, 51, 53, 56, 59, 63, 66, 70, 73, 76, 79, 82, 85, 89, 92, 95, 98, 102, 105, 108, 111, 115, 118], "structure_before_relaxing_A": {"symbols": ["O", "O", "O", "O", "O", "O", "O", "O", "O", "O", "O", "O", "O", "O", "O", "O", "O", "O", "O", "O", "O", "O", "O", "O", "O", "O", "O", "O", "O", "O", "O", "O", "O", "Ta", "Ta", "Ta", "Ta", "Ta", "Ta", "Ta", "Ta", "Ta", "Ta", "Ta", "Ag", "Ag", "Ag", "Ag", "Ag", "Ag", "Ag", "Ag", "Ag", "Ag", "Ag", "O", "O", "O", "O", "O", "O", "O", "O", "O", "O", "O", "O", "O", "O", "O", "O", "O", "O", "O", "O", "O", "O", "O", "O", "O", "O", "O", "O", "O", "O", "O", "O", "O", "O", "O", "O", "O", "O", "O", "In", "In", "In", "Al", "Al", "Al", "Al", "Al", "Al", "Al", "Al", "Al", "Al", "La", "La", "La", "La", "La", "La", "La", "La", "La", "La", "La", "La", "La"], "cell": [[5.482, 0.0, 0.0], [0.0, 5.482, 0.0], [0.021866, 0.138862, 47.131895]], "positions": [[1.152285, 1.748563, 46.955996], [1.130419, 1.744589, 7.752707], [1.130419, 1.879478, 15.681313], [3.871419, 1.266188, 8.104505], [3.871419, 1.401077, 16.033111], [1.632447, 4.489563, 46.955996], [1.610581, 4.485589, 7.752707], [1.610581, 4.620478, 15.681313], [4.351581, 4.007188, 8.104505], [4.351581, 4.142077, 16.033111], [0.24404, 0.033722, 1.982152], [0.24404, 0.168611, 9.910758], [0.24404, 0.3035, 17.839364], [2.49696, 2.774722, 1.982152], [2.49696, 2.909611, 9.910758], [2.49696, 3.0445, 17.839364], [1.610581, 1.198743, 4.140202], [1.610581, 1.333632, 12.068808], [1.610581, 1.468521, 19.997414], [4.351581, 1.677145, 3.788404], [4.351581, 1.812034, 11.71701], [4.351581, 1.946923, 19.645616], [1.130419, 3.939743, 4.140202], [1.130419, 4.074632, 12.068808], [1.130419, 4.209521, 19.997414], [3.871419, 4.418145, 3.788404], [3.871419, 4.553034, 11.71701], [3.871419, 4.687923, 19.645616], [5.23796, 0.101166, 5.946455], [5.23796, 0.236055, 13.875061], [2.98504, 2.842166, 5.946455], [2.98504, 2.977055, 13.875061], [2.98504, 3.111944, 21.803667], [0.0, 0.0, -0.0], [5.482, 0.134889, 7.928606], [5.482, 0.269778, 15.857212], [2.741, 2.875889, 7.928606], [2.741, 3.010778, 15.857212], [5.482, 0.067444, 3.964303], [5.482, 0.202333, 11.892909], [5.482, 0.337222, 19.821515], [2.741, 2.808444, 3.964303], [2.741, 2.943333, 11.892909], [2.741, 3.078222, 19.821515], [2.723772, 0.033722, 1.982152], [2.723772, 0.168611, 9.910758], [2.723772, 0.3035, 17.839364], [0.017228, 2.774722, 1.982152], [0.017228, 2.909611, 9.910758], [0.017228, 3.0445, 17.839364], [2.758228, 0.101166, 5.946455], [2.758228, 0.236055, 13.875061], [5.464772, 2.842166, 5.946455], [5.464772, 2.977055, 13.875061], [5.464772, 3.111944, 21.803667], [1.173787, 2.097481, 23.545923], [1.180515, 2.026071, 31.339224], [1.187243, 1.954661, 39.132525], [3.734656, 1.516946, 23.963444], [3.741384, 1.445536, 31.756745], [3.748112, 1.374126, 39.550046], [3.732974, 1.163854, 0.211452], [1.750708, 4.671238, 23.540541], [1.757436, 4.599828, 31.333842], [1.764164, 4.528418, 39.127143], [4.311577, 4.090703, 23.958061], [4.318305, 4.019293, 31.751362], [4.325033, 3.947883, 39.544663], [4.309895, 3.737611, 0.206069], [0.296928, 0.314353, 25.836556], [0.303656, 0.242943, 33.629857], [0.310384, 0.171533, 41.423158], [2.454472, 3.123542, 25.738638], [2.4612, 3.052132, 33.531939], [2.467928, 2.980722, 41.32524], [1.42611, 1.649673, 27.8317], [1.432838, 1.578263, 35.625001], [1.439566, 1.506853, 43.418302], [4.156439, 1.739468, 27.43089], [4.163167, 1.668058, 35.224191], [4.169895, 1.596648, 43.017492], [1.335652, 4.377306, 27.866395], [1.34238, 4.305896, 35.659696], [1.349108, 4.234486, 43.452997], [4.065982, 4.4671, 27.465585], [4.07271, 4.39569, 35.258886], [4.079438, 4.32428, 43.052187], [5.188436, 0.391831, 21.667428], [5.195164, 0.320421, 29.460729], [5.201892, 0.249011, 37.25403], [5.20862, 0.177601, 45.047331], [3.03762, 2.993232, 29.558647], [3.044348, 2.921822, 37.351948], [3.051076, 2.850412, 45.145249], [5.483682, 0.353092, 23.751992], [5.49041, 0.281682, 31.545293], [5.497138, 0.210272, 39.338594], [2.742682, 3.094092, 23.751992], [2.74941, 3.022682, 31.545293], [2.756138, 2.951272, 39.338594], [2.741, 2.741, -0.0], [5.487046, 0.317387, 27.648643], [5.493774, 0.245977, 35.441944], [5.500502, 0.174567, 43.235245], [2.746046, 3.058387, 27.648643], [2.752774, 2.986977, 35.441944], [2.759502, 2.915567, 43.235245], [2.747332, 0.273484, 25.769082], [2.75406, 0.202074, 33.562383], [2.760788, 0.130664, 41.355684], [5.492688, 3.0389, 25.770986], [0.017416, 2.96749, 33.564287], [0.024144, 2.89608, 41.357588], [2.738032, 0.4327, 21.734902], [2.74476, 0.36129, 29.528203], [2.751488, 0.28988, 37.321504], [2.758216, 0.21847, 45.114805], [5.481404, 3.077874, 29.526299], [5.488132, 3.006464, 37.3196], [5.49486, 2.935054, 45.112901]]}, "structure_after_relaxing_A": {"symbols": ["O", "O", "O", "O", "O", "O", "O", "O", "O", "O", "O", "O", "O", "O", "O", "O", "O", "O", "O", "O", "O", "O", "O", "O", "O", "O", "O", "O", "O", "O", "O", "O", "O", "Ta", "Ta", "Ta", "Ta", "Ta", "Ta", "Ta", "Ta", "Ta", "Ta", "Ta", "Ag", "Ag", "Ag", "Ag", "Ag", "Ag", "Ag", "Ag", "Ag", "Ag", "Ag", "O", "O", "O", "O", "O", "O", "O", "O", "O", "O", "O", "O", "O", "O", "O", "O", "O", "O", "O", "O", "O", "O", "O", "O", "O", "O", "O", "O", "O", "O", "O", "O", "O", "O", "O", "O", "O", "O", "O", "In", "In", "In", "Al", "Al", "Al", "Al", "Al", "Al", "Al", "Al", "Al", "Al", "La", "La", "La", "La", "La", "La", "La", "La", "La", "La", "La", "La", "La"], "cell": [[5.482, 0.0, 0.0], [0.0, 5.482, 0.0], [0.021866, 0.138862, 47.131895]], "positions": [[1.374072, 1.572164, 46.823591], [1.130419, 1.744589, 7.752707], [1.140173, 1.884114, 15.677319], [3.871419, 1.266188, 8.104505], [3.894931, 1.427515, 16.043918], [1.420163, 4.279569, 46.80599], [1.610581, 4.485589, 7.752707], [1.613015, 4.629742, 15.640916], [4.351581, 4.007188, 8.104505], [4.35229, 4.161073, 16.027297], [0.288591, 0.013106, 1.988398], [0.24404, 0.168611, 9.910758], [0.28898, 0.265703, 17.807615], [2.482847, 2.772042, 1.911315], [2.49696, 2.909611, 9.910758], [2.466619, 3.096152, 17.824551], [1.595039, 1.208772, 4.112883], [1.610581, 1.333632, 12.068808], [1.63705, 1.517084, 20.021668], [4.353668, 1.672644, 3.731983], [4.351581, 1.812034, 11.71701], [4.367232, 2.007432, 19.547576], [1.132536, 3.955249, 4.122356], [1.130419, 4.074632, 12.068808], [1.195159, 4.32181, 20.097416], [3.878273, 4.424436, 3.737132], [3.871419, 4.553034, 11.71701], [3.825594, 4.803322, 19.647672], [5.214762, 0.106373, 5.949356], [5.23796, 0.236055, 13.875061], [2.974756, 2.842456, 5.931333], [2.98504, 2.977055, 13.875061], [3.081326, 3.101955, 21.745873], [-0.016356, 0.023028, 0.118998], [5.482, 0.134889, 7.928606], [5.488545, 0.280963, 15.818832], [2.741, 2.875889, 7.928606], [2.745191, 3.028453, 15.864153], [5.475658, 0.065492, 4.025575], [5.482, 0.202333, 11.892909], [5.485061, 0.396523, 19.746487], [2.732252, 2.808898, 3.835919], [2.741, 2.943333, 11.892909], [2.765415, 3.145943, 19.842205], [2.76881, 0.085559, 1.881334], [2.723772, 0.168611, 9.910758], [2.728298, 0.336409, 17.786665], [0.002724, 2.795177, 1.875705], [0.017228, 2.909611, 9.910758], [0.050199, 3.093712, 17.823159], [2.731461, 0.103885, 5.922352], [2.758228, 0.236055, 13.875061], [5.43623, 2.834399, 5.922304], [5.464772, 2.977055, 13.875061], [5.489235, 3.140514, 22.018169], [1.299312, 1.985804, 23.550498], [1.180515, 2.026071, 31.339224], [1.181527, 1.960184, 39.152109], [3.796232, 1.548727, 24.025657], [3.741384, 1.445536, 31.756745], [3.741944, 1.371082, 39.570498], [4.04685, 1.376405, 0.055398], [1.747973, 4.635963, 23.680414], [1.757436, 4.599828, 31.333842], [1.767765, 4.53189, 39.148535], [4.200224, 4.192095, 24.160349], [4.318305, 4.019293, 31.751362], [4.324747, 3.944059, 39.568792], [4.116471, 4.081032, 0.029425], [0.311017, 0.36317, 25.872052], [0.303656, 0.242943, 33.629857], [0.296112, 0.180319, 41.451836], [2.431294, 3.038351, 25.806451], [2.4612, 3.052132, 33.531939], [2.471389, 2.977132, 41.363974], [1.413399, 1.651228, 27.907919], [1.432838, 1.578263, 35.625001], [1.427391, 1.501477, 43.455549], [4.150345, 1.717848, 27.487198], [4.163167, 1.668058, 35.224191], [4.158769, 1.582265, 43.081921], [1.356078, 4.383833, 27.875935], [1.34238, 4.305896, 35.659696], [1.335785, 4.239094, 43.480515], [4.087404, 4.433315, 27.474902], [4.07271, 4.39569, 35.258886], [4.086187, 4.323944, 43.109909], [5.159643, 0.41555, 21.666683], [5.188876, 0.276092, 29.477543], [5.201892, 0.249011, 37.25403], [5.247035, 0.190926, 45.148348], [3.039727, 3.00412, 29.582645], [3.044348, 2.921822, 37.351948], [3.014529, 2.891684, 45.165193], [5.49098, 0.322178, 23.772237], [5.49041, 0.281682, 31.545293], [5.495206, 0.209362, 39.352649], [2.744087, 3.078847, 23.903174], [2.74941, 3.022682, 31.545293], [2.754654, 2.950579, 39.351751], [2.719011, 2.767162, 0.00742], [5.495846, 0.310227, 27.673808], [5.493774, 0.245977, 35.441944], [5.501166, 0.169633, 43.284329], [2.743625, 3.04113, 27.690002], [2.752774, 2.986977, 35.441944], [2.744687, 2.91004, 43.277042], [2.756509, 0.262763, 25.833082], [2.75406, 0.202074, 33.562383], [2.758035, 0.129927, 41.382052], [5.483571, 3.00921, 25.795137], [0.017416, 2.96749, 33.564287], [0.01771, 2.891461, 41.388503], [2.732088, 0.438547, 22.005645], [2.749597, 0.355072, 29.547557], [2.751488, 0.28988, 37.321504], [2.75212, 0.171444, 45.154605], [5.479811, 3.082944, 29.532558], [5.488132, 3.006464, 37.3196], [5.473171, 2.904347, 45.156205]]}}, "run_times": ["r²SCAN relaxation of a strained layer in the DFT code, 4 runs (20 atoms): 32 to 72 s each on 16 vCPUs (AMD EPYC, Intel Xeon).", "r²SCAN bands and permittivity of a strained layer in the DFT code, 2 runs (20 atoms): 111 to 314 s each on 16 vCPUs (AMD EPYC, Intel Xeon).", "r²SCAN, HSE06, dielectric-dependent hybrid and spin–orbit levels of a strained layer in the DFT code, 2 runs (20 atoms): 147 to 180 s each on 16 vCPUs (AMD EPYC, Intel Xeon).", "r²SCAN relaxation of the superlattice (120 atoms): 464 s on 16 vCPUs (AMD EPYC)."]}